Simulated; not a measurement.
{"formula": "AgCdInS3", "space_group": "Cm", "property": "point defect", "of": {"defect": "In vacancy"}, "method": {"name": "r²SCAN+rVV10 supercell at one k-point, searched from several starting structures in PBEsol, corrected for its size, and set against HSE06's band edges", "program": "VASP 6.6.1, with our DFT code for the band edges and the permittivity, and pydefect 0.10.1 for the correction", "known_error": "This sort of defect wasn't checked systematically, but donors' levels deeper than 0.1 eV were 0.4 eV from measured ones on average, and anion vacancies' 0.6 eV, and localised holes were up to 0.8 eV too deep; formation energies were 0.5 eV off for Schottky and Frenkel pairs, nearly all in halides, and a like calculation of neutral oxygen vacancies was 0.8 eV off."}, "notes": ["Charges from +1 to −3 were calculated, in a supercell of 48 atoms whose images lie 10.0 Å apart. There, at one mean-value k-point, away from Γ, VASP relaxed 26 defect structures with PBEsol, and then, with r²SCAN+rVV10, the best at each charge that the defect held. A relaxation stops, often at its first step in the second functional, once it is predicted to gain under 4 meV more in the first or 8 meV in the second, and that gain is counted. One that runs out of steps may have up to 50 meV left. The size correction (after Kumagai and Oba) uses a static permittivity of 9.2 to 10.3 by axis.", "At a charge of −1 or above, the vacancy's holes can bond the anions around it in many ways. So further starting structures brought those anions together, or moved one towards the empty site. The most promising new structures, if any, were also relaxed in r²SCAN+rVV10, and count where it finds them clearly lower. A still lower one isn't ruled out.", "The remaining notes are on the crystal's structure and ground state.", "r²SCAN+rVV10 puts Cu's and Ag's filled d levels too high, so such a compound's gap is typically 0.6 to 1.1 eV too narrow, and can close."], "caution": "Some of these results are doubtful; see the notes after them.", "structure": {"cell": {"a": 13.647, "b": 4.076, "c": 5.87, "beta": 115.59}, "sites": [["Ag", "2a", 0, 0, 0], ["Cd", "2a", 0.3358, 0, 0.3373], ["In", "2a", 0.6627, 0, 0.6511], ["S", "2a", 0.167, 0, 0.9073], ["S", "2a", 0.5004, 0, 0.2547], ["S", "2a", 0.829, 0, 0.5848]], "relaxed_in": "r²SCAN+rVV10", "starting_structure": "a calculated one, made by putting other elements into a structure from the Materials Project or the Crystallography Open Database and relaxing it with the learned potential PET-OMat"}, "values": {"host_band_gap_eV": 1.25, "stable_charges": [1, -1, -2], "further_charges_may_be_stable": true, "transition_levels": [{"charges": "+1/-1", "above_valence_band_eV": 0.52, "below_conduction_band_eV": 0.73}, {"charges": "-1/-2", "above_valence_band_eV": null, "below_conduction_band_eV": null}], "formation_energy_with_fermi_level_at_valence_band_top_eV": {"+1": 1.93, "0": 2.91, "-1": 2.98, "-2": 3.94, "-3": 5.27}, "formation_energy_with_fermi_level_in_mid_gap_eV": 2.35, "growth_for_these_energies": {"favours_the_defect": "most", "chemical_potentials_from_elements_at_0_K_eV": {"In": -1.96}, "in_equilibrium_with": ["the phases into which the crystal would decompose, in its place", "solid Ag₂S from the Materials Project", "solid CdS from the Materials Project", "solid CdIn₂S₄ from the Materials Project", "solid AgS₂ (structure by analogy)"]}, "opposite_growth": {"chemical_potentials_from_elements_at_0_K_eV": {"In": -1.6}, "in_equilibrium_with": ["the phases into which the crystal would decompose, in its place", "elemental Ag", "solid Ag₂S from the Materials Project", "solid CdS from the Materials Project", "solid CdIn₂S₄ from the Materials Project"], "adds_to_formation_energy_eV": 0.37}, "unpaired_electrons": {"+1": 0, "-1": 0, "-2": 1}, "capture_of_a_carrier": {"charge_before": 0, "captures": "hole", "zero_phonon_line_eV": 0.98, "relaxation_energy_eV": 0.91, "mean_phonon_energy_meV": 14, "huang_rhys_factor": 65.6, "classical_barrier_to_nonradiative_capture_eV": 0.0, "emission_peak_if_radiative_eV": null, "emission_width_at_300_K_eV": null}}, "ground_state": {"method": "r²SCAN+rVV10", "program": "our DFT code", "energy_above_hull_meV_per_atom": 20, "magnetic_order": "none"}, "notes_on_the_results": {"notes": ["Aligned by the mean electrostatic potential, HSE06's valence-band top lies 0.46 eV below r²SCAN+rVV10's, and its conduction-band bottom 0.24 eV above r²SCAN+rVV10's, whose gap is 0.55 eV with the supercell's settings. Unless it is said below, a deep level stays put while those edges move, so its depth changes by that edge's shift.", "The level (+1/−1) takes more than one electron at once (negative U), and there the charge 0 lies 0.46 eV higher. The level (−1/−2) isn't settled, since if the localised hole comes out too deep, it comes out too near the valence band. The crossing (−1/−3) doesn't depend on that, and lies 1.14 eV above the valence-band top.", "At a charge of −3, its 4 nearest S (at first 2.42 to 2.52 Å away) move about 0.2 Å inwards. At a charge of −1, one S atom nearby moves 1.4 Å towards the site, and then has 1 S at 2.09 Å, while one other S atom moves 0.7 Å. At a charge of +1, one S atom nearby moves 2.4 Å, into the empty site, and then has 2 S at 2.09 Å. At a charge of −2 the defect has the localised hole. 28% of its orbital is on one S, with 39% in all on two Ag and 9% on another S nearby. The first S's bond to Cd, of 2.39 Å, lengthens by 0.06 Å, and its 2 bonds to Ag, of 2.45 Å, shorten by 0.03 Å.", "These energies put the crystal 20 meV per atom above its competing phases of other formulas, which is within the functional's error, so it is taken as level with them, which narrows the chemical potentials' range or fixes them.", "At a charge of 0 the defect can capture a hole from the valence-band top, which frees 0.98 eV. The atoms then move, by 11.0 amu^½ Å in mass-weighted distance, and give 0.91 eV to phonons, so the emission peaks at 0.07 eV. Of that relaxation, 0.03 eV is the correction for the cell's size, mostly for the ions' polarisation beyond it. The motion and its forces are only those within the cell. By the forces that set off that motion, the phonons' mean energy is 14 meV, and so the Huang–Rhys factor is 66. That makes the band 0.26 eV wide at half its height in the cold, and 0.52 eV at 300 K. The two states' parabolas cross 0.00 eV up, which is the classical barrier to capture without light. Any error in HSE06's gap passes into these energies. This capture is at the level (+1/0), 0.98 eV above the valence-band top and 0.27 eV below the conduction-band bottom. That isn't among the levels above, since the state at a charge of 0 misses being stable by 0.46 eV where it comes nearest. In that state, with one unpaired electron and 74% of the atoms' spin on two S, one S atom nearby moves 2.2 Å, and then has 1 S at 2.08 Å. Stiff modes rule the phonons' mean energy, so the Huang–Rhys factor is a lower bound. By these energies so much of what the capture frees goes to phonons that it would hardly give light, so its peak and width are only for information. In our tests in GaN, this method's emission peaks were 0.15 to 0.9 eV too low.", "With the Fermi level at the conduction-band bottom, Cd on In's site and a distant vacancy of Cd together cost 1.3 eV less, so there this vacancy may turn into such a pair.", "These numbers aren't settled, and are only for information. Counted from the valence-band top, the runs put the level (−1/−2) at 0.96 eV.", "The size correction reaches 2.5 eV, so the energy at a charge of −3 is less sure. Only the nearest neighbours are listed, so longer bonds may be left out."]}, "run_times": {"this_property": ["Our DFT code, r²SCAN single point, 2 runs (6 atoms): 6 s (64 k-points) and 18 s (243 k-points) on 4 vCPUs (Intel Xeon).", "Our DFT code, r²SCAN single point with band energies, 2 runs (6 atoms, 144 k-points): 10 s (bands at 10 k-points) and 29 s (bands at 283 k-points) on 4 vCPUs (Intel Xeon).", "Our DFT code, HSE06 single point with band energies (6 atoms, 135 k-points, bands at 1 k-point): 2.4 min on 16 vCPUs (Intel Xeon).", "Our DFT code, r²SCAN single point with band energies (6 atoms, 135 k-points, bands at 4 k-points): 5 s on 4 vCPUs (Intel Xeon 6975P-C).", "Our DFT code, r²SCAN DFPT Γ-point phonons, permittivity and Born charges with their ground state (6 atoms, 243 k-points, further k-points of its own for the field's response): 7 s on one H100 GPU.", "pydefect, finite-size charge corrections, 41 runs: 2 to 4 s each on 4 vCPUs, summing to 1.8 min.", "Its runs, timed or not, include those on the perfect crystal, and any on an element, but not those behind its hull of competing phases."]}}